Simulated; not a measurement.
{"formula": "Cs2NaPuF6", "space_group": "Fm-3m", "property": "relaxed structure and formation energy", "method": {"name": "r²SCAN", "program": "dft", "known_error": "On compounds of Pa to Cm in our tests, with or without rVV10, it missed over 50 measured formation enthalpies by 0.07 to 0.08 eV per atom and 147 volumes by 2.2% on average."}, "notes": ["A learned potential took the relaxation's first steps, and DFT finished it. No distortion of lower symmetry was looked for, except any that an order of spins or orbitals brings, so the crystal may be unstable against one.", "The values with spin–orbit coupling rest on a further run, with no atom moved and the spins started along c. All the others leave it out. With Pa to Cm we haven't tested the coupling's effect on the formation energy against measurement, and it can differ much between functionals and between programs.", "The hull is built from a list of measured and predicted phases of these elements, in the same method. Most of those were relaxed by a learned potential and then loosely by DFT, which in a few left the potential's cell as it was.", "In our tests the cohesive energies of Th to Cm missed by up to 1 eV per atom.", "The density takes Pu's mass number as 244.", "The formation energy is relative to bcc Cs, bcc Na, distorted δ-Pu (not its usual form, antiferromagnetic in r²SCAN, unlike the real metal) and F₂ molecules.", "Our list of phases has no other structure of this formula, so none was compared.", "A partly filled 5f shell has several states in r²SCAN, and a calculation can end in one that is up to 0.1 eV per atom above the lowest, with another gap and another ranking of the magnetic orders.", "The moments on plutonium are the spins alone, without the orbital moment, which opposes the spin and is usually as large or larger. The real moments on plutonium, and their order, may be quite different, or they may vanish. With five 5f electrons plutonium's real moment is about 1 μB at most, and with six it is zero, so a larger spin here doesn't mean a larger real moment.", "Plutonium has no stable isotope, so this crystal is radioactive.", "With spin–orbit coupling a gap in r²SCAN is usually too narrow, so it needn't be nearer the real one than the gap without.", "r²SCAN can choose the wrong magnetic order, or give one to a crystal that really has none."], "caution": "Some of these results are doubtful; see the notes after them.", "values": {"formation_energy_eV_per_atom": -3.436, "energy_above_hull_meV_per_atom": 6, "cohesive_energy_eV_per_atom": 4.53, "band_gap_eV": 1.44, "gap_is_direct": true, "least_direct_gap_eV": 1.44, "density_g_per_cm3": 5.55, "volume_Å3_per_atom": 19.36, "magnetic_order": "ferromagnetic", "kind_of_order_is_decided_in_this_method": false, "net_moment_μB_per_formula_unit": 5.0, "formation_energy_with_spin_orbit_eV_per_atom": -3.422, "band_gap_with_spin_orbit_eV": 1.17, "dimensions_of_bonding": 3, "is_polar": false, "nearest_neighbours_Å": {"Pu–F": 2.28, "Na–F": 2.31, "Cs–F": 3.25}, "neighbours": {"Cs": "12 F at 3.25 Å [CsF₁₂ cuboctahedron]", "Na": "6 F at 2.31 Å [NaF₆ octahedron]", "Pu": "6 F at 2.28 Å [PuF₆ octahedron]", "F": "1 Pu at 2.28 Å, 1 Na at 2.31 Å and 4 Cs at 3.25 Å"}, "shortest_distances_of_other_pairs_Å": {"Cs–Na": 3.98, "Cs–Pu": 3.98}, "lowest_mixture_of_other_formulas": [{"formula": "Cs2PuF5", "space_group": "Pnma", "share_of_atoms": 0.8, "formation_energy_eV_per_atom": -3.565, "structure_is_from": "Alexandria"}, {"formula": "NaF", "space_group": "Fm-3m", "share_of_atoms": 0.2, "formation_energy_eV_per_atom": -2.951, "structure_is_from": "the Materials Project"}], "energy_above_that_mixture_meV_per_atom": 6}, "structure": {"cell": {"a": 9.182}, "sites": [["Cs", "8c", 0.25, 0.25, 0.25], ["Na", "4a", 0, 0, 0], ["Pu", "4b", 0.5, 0.5, 0.5], ["F", "24e", 0.2514, 0, 0]], "relaxed_in": "r²SCAN", "before_relaxation": {"source": "a calculated one from the Alexandria database", "space_group": "Fm-3m", "cell": {"a": 9.33}, "sites": [["Cs", "8c", 0.25, 0.25, 0.25], ["Na", "4a", 0, 0, 0], ["Pu", "4b", 0.5, 0.5, 0.5], ["F", "24e", 0.2544, 0, 0]]}}, "notes_on_the_results": {"notes": ["The lowest orders that were compared lie within 1 meV per magnetic atom of each other, so in this method the crystal would order only below about 10 K, if at all, unless other pairs of spins couple more strongly.", "Through its 6 F, Na shares corners with 6 Pu. Through its 6 F, Pu shares corners with 6 Na. That count leaves out Cs.", "The relaxed crystal is itself among the listed phases, one built by analogy with a form of Cs₂NaCeF₆.", "The magnetic order is undecided, since the lowest states are too close to rank with confidence.", "A distortion to a lower symmetry strains the crystal by up to 0.6% and shifts atoms by up to 0.02 Å, which is averaged out in the structure that is given. Before that averaging, Pu has 6 F (4 at 2.27 and 2 at 2.31 Å).", "The band gap is direct, at a point near k = (0.6, 0.6, 0). Both edges of the gap belong to the majority spin. The valence bands are as high at X, to within 0.01 eV. r²SCAN puts the filled 5f levels of plutonium too high and the empty ones too low, so the real gap may be much wider than r²SCAN's, as it was by 1.5 to 2 eV in our tests of three dioxides. Here k is in the reciprocal axes of the conventional cell.", "A run with spin–orbit coupling can settle in several states, so it was started both afresh and from the saved density of a run without the coupling. The start from the density gives the values with the coupling, since it ended 23 meV per Pu atom below the fresh start, which had a gap of 1.19 eV. These starts can't rule out a still lower state. Each run that read the density was on the DFT code, and its time includes a repeat of the run that saved it."]}, "run_times": {"relaxation_and_ground_state": ["The learned potential PET-OMat, first guess at the structure, which DFT may not use (10 atoms): 7 s on 4 vCPUs (Intel Xeon).", "r²SCAN single point, 17 runs (spin-polarised): from 13 s (10 atoms, 4×4×4 k-mesh, light settings) to 89 s (20 atoms, 64 k-points, light settings) on 4 vCPUs (Intel Xeon), summing to 11 min.", "r²SCAN single point, 2 runs (20 atoms, spin-polarised): 26 s (108 k-points) and 59 s (256 k-points) on 16 vCPUs (Intel Xeon).", "r²SCAN relaxation, 2 runs (spin-polarised): 30 s (10 atoms, 6×6×6 k-mesh, 5 steps) and 1.7 min (20 atoms, 108 k-points, 6 steps) on 16 vCPUs (Intel Xeon).", "r²SCAN relaxation (10 atoms, 75 k-points, spin-polarised, 7 steps): 92 s on 4 vCPUs (Intel Xeon).", "r²SCAN single point with band energies, 2 runs (10 atoms, 200 k-points, spin-polarised): 18 s (bands at 39 k-points) and 19 s (bands at 61 k-points) on 16 vCPUs (Intel Xeon).", "r²SCAN single point with band energies (10 atoms, 3×3×3 k-mesh, bands at 18 k-points, spin-polarised): 26 s on 4 vCPUs (Intel Xeon).", "r²SCAN+SOC single point with band energies, 2 runs (10 atoms, 3×3×3 k-mesh): 17 s (bands at 18 k-points) and 45 s (with a search for the band edges over many further k-points) on 16 vCPUs (AMD EPYC).", "r²SCAN+SOC single point with band energies, 2 runs (10 atoms, 3×3×3 k-mesh): 3.1 min (bands at 18 k-points) and 4.0 min (with a search for the band edges over many further k-points) on 4 vCPUs (Intel Xeon).", "Together these used 2.7 vCPU-hours."]}}